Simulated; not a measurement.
{"formula": "AlTa7N8", "space_group": "Fm-3m", "property": "phonon-limited electrical resistivity", "method": {"name": "An attempt at harmonic phonons and their coupling to the electrons by linear response in r²SCAN, without spin–orbit coupling", "program": "dft", "known_error": "In our tests, several metals that have been made had an imaginary phonon in PBEsol, and of the 48 that didn't, three had one in r²SCAN."}, "values": {"resistivity_300K_microohm_cm": null}, "structure": {"cell": {"a": 8.722}, "sites": [["Al", "4a", 0, 0, 0], ["Ta", "4b", 0.5, 0.5, 0.5], ["Ta", "24d", 0, 0.25, 0.25], ["N", "8c", 0.25, 0.25, 0.25], ["N", "24e", 0.2285, 0, 0]], "relaxed_in": "r²SCAN", "starting_structure": "an ordered model of a disordered alloy, made by putting other elements into a structure from the Materials Project or the Crystallography Open Database and relaxing it with the learned potential PET-OMat"}, "ground_state": {"method": "r²SCAN", "program": "dft", "energy_above_hull_meV_per_atom": 373, "magnetic_order": "none"}, "notes_on_the_results": {"notes": ["No value is given. In r²SCAN it has an imaginary harmonic phonon, of 20.1i meV at Γ. The crystal may distort, or be held by its atoms' own motion, or the functional may be wrong. Over the three modes of that frequency, N has 60% of the atoms' mean square displacement and Ta 40%. Of the mean square motion between N and its nearest neighbours (Ta and Al), 3% is along the bonds and the rest across them. The run stops at the first phonon past about 2.5i meV, so any that it hadn't reached may be more strongly imaginary. Spin–orbit coupling is left out, which may matter with Ta."]}, "run_times": {"this_property": ["r²SCAN single point, 2 runs (16 atoms): 7 s (4×4×4 k-mesh) and 10 s (8×8×8 k-mesh) on 4 vCPUs (AMD EPYC).", "r²SCAN relaxation (16 atoms, 6×6×6 k-mesh, 4 steps): 11 s on 4 vCPUs (AMD EPYC).", "r²SCAN relaxation (16 atoms, 8×8×8 k-mesh, 4 steps): 8 s on 16 vCPUs (AMD EPYC).", "r²SCAN DFPT electron–phonon coupling with its ground state, Boltzmann resistivity and Eliashberg equations, stopped early after an imaginary phonon (16 atoms, 6×6×6 k-mesh, 2×2×2 q-mesh): 5.7 min on 60 vCPUs (Intel Xeon).", "Together these used 5.8 vCPU-hours."]}}